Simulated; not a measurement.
{"formula": "LuN", "space_group": "Fm-3m", "property": "relaxed structure and ground state", "method": {"name": "vdW-DF3-opt2", "program": "VASP 6.6.1", "in_general": "The crystal is relaxed with density functional theory in VASP, a plane-wave PAW code, using vdW-DF3-opt2, a nonlocal van der Waals functional, with spin. DFT starts from a learned potential's guess (PET-MAD or PET-OMat) where that lies near the starting structure, and from the starting structure too where the guess goes far. A few collinear magnetic orders are tried wherever a moment survives, and the relaxation keeps the starting symmetry unless such an order lowers it. All this is at 0 K, for perfectly ordered crystals, without zero-point energy, spin–orbit coupling or a Hubbard U. VASP gives the energies, forces and stresses, and our own optimiser moves the atoms and the cell, with the stress corrected for the finite cutoff."}, "values": {"volume_Å3_per_atom": 13.23, "density_g_per_cm3": 11.86, "formation_energy_eV_per_atom": -1.998, "band_gap_eV": 0.0, "magnetic_order": "none"}, "structure": {"cell": {"a": 4.731}, "sites": [["Lu", "4a", 0, 0, 0], ["N", "4b", 0.5, 0.5, 0.5]], "relaxed_in": "vdW-DF3-opt2", "starting_structure": "a measured one from the Crystallography Open Database", "before_relaxation": {"space_group": "Fm-3m", "cell": {"a": 4.766}, "sites": [["Lu", "4a", 0, 0, 0], ["N", "4b", 0.5, 0.5, 0.5]]}}, "measured": ["Measured at an unlisted temperature: a = 4.766 Å (Wyckoff, Crystal Structures, volume 1, 1963; COD 9008670). The relaxed volume is 2.2% smaller."], "notes_on_the_results": {"notes": ["Relaxed LuN: space group Fm-3m, 2 atoms in the primitive cell, 13.23 Å³ per atom, 11.86 g/cm³", "Neighbours: Lu has 6 N at 2.37 Å and 12 Lu at 3.35 Å [LuN₆ octahedron]. N has 6 Lu at 2.37 Å.", "Formation energy: −1.998 eV per atom, from hcp Lu (space group P6_3/mmc) and N₂ molecules.", "Magnetism: no moments. No lower state came from starting with parallel spins.", "Band gap (vdW-DF3-opt2): none, as the valence and conduction bands overlap, by at least 0.19 eV. The density of states at the Fermi level, averaged over about 0.1 eV, is 0.03 per eV per atom."]}, "run_times": {"this_calculation": ["VASP, vdW-DF3-opt2 single point, 3 runs (2 atoms, light settings): from 12 s (11×11×11 k-mesh) to 20 s (11×11×11 k-mesh, spin-polarised) on 16 vCPUs, summing to 50 s.", "The learned potential PET-OMat, finite-difference Hessian to precondition DFT's relaxation, 2 runs (2 atoms): 7 to 8 s each on 4 vCPUs (Intel Xeon).", "VASP, vdW-DF3-opt2 relaxation, 2 runs (2 atoms, 3 steps): 38 s (12×12×12 k-mesh) and 46 s (16×16×16 k-mesh) on 16 vCPUs (AMD EPYC).", "VASP, vdW-DF3-opt2 single point with band energies (2 atoms, 12×12×12 k-mesh, bands at 534 k-points): 57 s on 16 vCPUs (AMD EPYC).", "Together these used 52 vCPU-minutes."]}}